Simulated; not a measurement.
{"material": "amorphous Si₀.₈Hf₀.₂O₂ on SiGe", "family": "amorphous insulators on silicon, germanium and other cubic channels", "design": {"channel": "SiGe", "host": "Si", "guest": "Hf", "share": 0.2, "nitrogen": 0}, "what": "one cell of amorphous Si₀.₈Hf₀.₂O₂", "formula": "Hf7O70Si28", "method": "Quenched from the melt with the learned potential PET-MAD, which also gave the vibrations, and relaxed with its cell in r²SCAN (our DFT code). The gap with vibrations is from one snapshot, so its difference from the gap at rest is noisy. A gap is at Γ. It passes over one filled level for every 20 anions, and up to as many empty ones that are spread over fewer than ten atoms. The optical permittivity is from r²SCAN in VASP.", "check_against_measurements": {"summary": "This method failed its check, against internal photoemission from one group on 12 channels and photoemission from seven groups on silicon. Between channels, a change in the insulator's conduction edge over the channel's valence edge was 0.68 eV off (root mean square), where 0.5 was allowed and predicting no change gives 0.70. A change of insulator was 0.69 eV off for electrons, against 0.64, and 0.87 for holes, against 0.92. Without silica, both were about twice as far off as predicting no change. Against internal photoemission, the conduction edges of insulators other than silica lay 0.5 eV too low on silicon, on average, and 0.5 eV too high on germanium. Barriers for holes were 0.7 eV too high on average, and Al₂O₃'s and HfO₂'s on silicon 0.9 to 2.3 eV too high. Nine of the alloy channels weren't compared, SiGe among them. The channel's gap, which the barrier for electrons subtracts, is unchecked, as are the density, the permittivity and the bonds.", "properties": {}}, "caveats": ["By our own rule, a cell is partly crystallised if its cations' strongest Bragg peak is over half a perfect crystal's. Glassy ones have 0.15 to 0.4 of it, and some lie between.", "The hybrid's gaps of these glasses can miss those of real films by about 2 eV either way. Silica's is 9.9 eV against a measured 8.9 (Afanas'ev and Stesmans, 2000)."], "quench_ps": 13.8, "partly_crystallised": false, "density_g_cm3": 3.177, "optical_permittivity_zz": 2.254, "gap_ev": {"r2scan": 5.958, "hse06": 7.127, "dielectric_dependent_pbe0": 9.738, "dielectric_dependent_pbe0_with_vibrations": 9.337}, "cations": {"Hf": {"anions_around": 5.571, "median_bond_angstrom": 2.011}, "Si": {"anions_around": 4.0, "median_bond_angstrom": 1.617}}, "largest_force_left_ev_angstrom": 0.031, "structure_from_learned_potential": {"lattice_angstrom": [[11.772, 0.0, 0.0], [0.0, 11.772, 0.0], [0.0, 0.0, 11.772]], "sites_fractional": [["O", 0.2427, 0.7299, 0.1497], ["O", 0.4059, 0.6177, 0.9077], ["O", 0.9859, 0.4036, 0.9793], ["O", 0.2633, 0.2501, 0.5886], ["O", 0.8873, 0.2206, 0.8894], ["O", 0.3157, 0.9203, 0.5229], ["O", 0.4248, 0.2087, 0.9715], ["Si", 0.0756, 0.9367, 0.9408], ["Si", 0.9352, 0.847, 0.3043], ["O", 0.0864, 0.3691, 0.555], ["Si", 0.8939, 0.5516, 0.4444], ["O", 0.8683, 0.8225, 0.4232], ["O", 0.6151, 0.5125, 0.6492], ["Si", 0.2147, 0.862, 0.4461], ["Si", 0.3423, 0.5492, 0.6061], ["O", 0.8348, 0.5657, 0.0523], ["Si", 0.4591, 0.0896, 0.6983], ["O", 0.3395, 0.0336, 0.7361], ["O", 0.3029, 0.5696, 0.2901], ["O", 0.6798, 0.7306, 0.3396], ["Si", 0.9239, 0.2881, 0.0089], ["Si", 0.6794, 0.8885, 0.0527], ["Si", 0.4376, 0.495, 0.962], ["O", 0.8197, 0.648, 0.7557], ["O", 0.6777, 0.7925, 0.5613], ["O", 0.211, 0.5817, 0.5897], ["Si", 0.9616, 0.5373, 0.0089], ["O", 0.2088, 0.2346, 0.03], ["O", 0.6841, 0.9178, 0.9183], ["O", 0.0336, 0.6806, 0.6885], ["Hf", 0.677, 0.6671, 0.6767], ["O", 0.8719, 0.5614, 0.3123], ["O", 0.5316, 0.4364, 0.8781], ["O", 0.7663, 0.1535, 0.2108], ["Si", 0.9599, 0.3833, 0.6054], ["O", 0.3353, 0.0988, 0.3883], ["Hf", 0.8033, 0.0414, 0.9076], ["O", 0.9178, 0.2639, 0.6603], ["O", 0.1327, 0.1962, 0.4201], ["Hf", 0.5695, 0.8473, 0.2649], ["O", 0.283, 0.7779, 0.3639], ["O", 0.3581, 0.8138, 0.8031], ["O", 0.4062, 0.643, 0.6788], ["Si", 0.9483, 0.6017, 0.7612], ["Si", 0.7534, 0.7531, 0.4545], ["Si", 0.4074, 0.0041, 0.4634], ["Hf", 0.5117, 0.0655, 0.9649], ["O", 0.548, 0.0676, 0.7988], ["O", 0.7214, 0.3132, 0.7576], ["O", 0.0188, 0.6004, 0.4794], ["Si", 0.1271, 0.1462, 0.0954], ["O", 0.1763, 0.1255, 0.221], ["Si", 0.3227, 0.703, 0.2559], ["Si", 0.3085, 0.2791, 0.9499], ["O", 0.1528, 0.9742, 0.3917], ["O", 0.4871, 0.4953, 0.0882], ["O", 0.9558, 0.4737, 0.7081], ["O", 0.4042, 0.5248, 0.4862], ["O", 0.7954, 0.6289, 0.509], ["O", 0.6736, 0.7678, 0.1141], ["O", 0.9901, 0.6005, 0.8902], ["O", 0.8904, 0.7673, 0.1985], ["Si", 0.184, 0.3021, 0.4873], ["Hf", 0.0772, 0.7348, 0.1434], ["O", 0.3632, 0.4303, 0.6834], ["O", 0.0492, 0.5764, 0.1052], ["O", 0.482, 0.0625, 0.5665], ["O", 0.2596, 0.3808, 0.4042], ["O", 0.9198, 0.9831, 0.2719], ["O", 0.6752, 0.1487, 0.0039], ["Hf", 0.7704, 0.6311, 0.1931], ["Si", 0.5517, 0.4326, 0.1933], ["O", 0.3716, 0.9771, 0.9483], ["O", 0.4537, 0.2373, 0.699], ["O", 0.9993, 0.2012, 0.0845], ["O", 0.326, 0.4143, 0.9653], ["O", 0.7873, 0.0989, 0.7515], ["O", 0.7927, 0.9682, 0.0888], ["Si", 0.8289, 0.2286, 0.7576], ["O", 0.9542, 0.9801, 0.8931], ["O", 0.8812, 0.4252, 0.5005], ["Si", 0.3244, 0.2977, 0.6981], ["O", 0.5702, 0.7229, 0.7929], ["Si", 0.7066, 0.2322, 0.1137], ["O", 0.5987, 0.3051, 0.1564], ["O", 0.5627, 0.9508, 0.1001], ["O", 0.2659, 0.2677, 0.8164], ["O", 0.1356, 0.79, 0.5313], ["O", 0.4604, 0.4117, 0.2965], ["Si", 0.7962, 0.0198, 0.2229], ["Si", 0.3577, 0.4712, 0.3661], ["Si", 0.1003, 0.6644, 0.57], ["Si", 0.3079, 0.9377, 0.8336], ["O", 0.453, 0.7312, 0.2305], ["Hf", 0.5741, 0.3807, 0.7327], ["O", 0.1228, 0.0254, 0.0348], ["O", 0.1714, 0.9321, 0.8416], ["O", 0.806, 0.3167, 0.0715], ["O", 0.6538, 0.5137, 0.2267], ["O", 0.4874, 0.9355, 0.3782], ["Si", 0.4354, 0.7016, 0.8011], ["O", 0.0576, 0.8178, 0.0025], ["Si", 0.2004, 0.0963, 0.353], ["O", 0.065, 0.8051, 0.3014], ["O", 0.7012, 0.9549, 0.291]]}, "structure_after_r2scan": {"lattice_angstrom": [[11.868, 0.256, 0.182], [0.256, 11.796, 0.175], [0.182, 0.175, 11.795]], "sites_fractional": [["O", 0.2451, 0.7321, 0.1489], ["O", 0.3963, 0.6113, 0.9005], ["O", 0.9854, 0.4022, 0.9788], ["O", 0.2712, 0.2521, 0.5903], ["O", 0.8873, 0.224, 0.8895], ["O", 0.3094, 0.9194, 0.5257], ["O", 0.4264, 0.2004, 0.9669], ["Si", 0.0814, 0.9424, 0.9519], ["Si", 0.9326, 0.8424, 0.3003], ["O", 0.0945, 0.3752, 0.5619], ["Si", 0.8974, 0.5525, 0.4485], ["O", 0.863, 0.8182, 0.4196], ["O", 0.6139, 0.5149, 0.6496], ["Si", 0.2126, 0.8663, 0.4479], ["Si", 0.3411, 0.5508, 0.605], ["O", 0.8425, 0.5655, 0.0589], ["Si", 0.4615, 0.088, 0.6934], ["O", 0.3422, 0.0388, 0.7372], ["O", 0.3014, 0.5779, 0.2971], ["O", 0.6787, 0.727, 0.3425], ["Si", 0.9221, 0.2888, 0.0066], ["Si", 0.6816, 0.8873, 0.0544], ["Si", 0.4334, 0.4901, 0.9598], ["O", 0.8148, 0.6461, 0.7583], ["O", 0.6716, 0.7936, 0.5605], ["O", 0.2094, 0.5814, 0.5878], ["Si", 0.9678, 0.5364, 0.0092], ["O", 0.2091, 0.228, 0.0278], ["O", 0.6862, 0.9228, 0.9202], ["O", 0.0255, 0.6797, 0.6836], ["Hf", 0.676, 0.6651, 0.6763], ["O", 0.8718, 0.5571, 0.3176], ["O", 0.527, 0.4277, 0.8747], ["O", 0.7565, 0.1498, 0.2058], ["Si", 0.9675, 0.385, 0.6126], ["O", 0.3305, 0.0963, 0.3869], ["Hf", 0.8057, 0.0438, 0.9105], ["O", 0.9285, 0.264, 0.6647], ["O", 0.1362, 0.2039, 0.4282], ["Hf", 0.5663, 0.8441, 0.2654], ["O", 0.2828, 0.7887, 0.3598], ["O", 0.3527, 0.8147, 0.7994], ["O", 0.3985, 0.6451, 0.6742], ["Si", 0.9449, 0.6014, 0.7624], ["Si", 0.7496, 0.7531, 0.4544], ["Si", 0.4018, 0.0008, 0.4646], ["Hf", 0.5161, 0.0566, 0.9574], ["O", 0.5513, 0.0597, 0.7897], ["O", 0.7231, 0.3133, 0.7522], ["O", 0.0191, 0.6033, 0.4769], ["Si", 0.1259, 0.146, 0.0989], ["O", 0.1698, 0.1342, 0.2264], ["Si", 0.3233, 0.709, 0.2557], ["Si", 0.3104, 0.2756, 0.9505], ["O", 0.1473, 0.9801, 0.3955], ["O", 0.4846, 0.5004, 0.0828], ["O", 0.9574, 0.4726, 0.7149], ["O", 0.4052, 0.524, 0.4856], ["O", 0.7956, 0.6295, 0.5131], ["O", 0.6785, 0.7657, 0.1159], ["O", 0.9891, 0.6026, 0.8888], ["O", 0.8929, 0.7611, 0.1992], ["Si", 0.1906, 0.3056, 0.491], ["Hf", 0.0813, 0.7285, 0.1431], ["O", 0.3659, 0.4307, 0.6824], ["O", 0.0575, 0.5722, 0.0989], ["O", 0.4768, 0.0582, 0.5613], ["O", 0.2649, 0.3833, 0.4051], ["O", 0.911, 0.9788, 0.268], ["O", 0.6753, 0.1506, 0.999], ["Hf", 0.7723, 0.6274, 0.1973], ["Si", 0.5513, 0.4377, 0.1874], ["O", 0.3811, 0.9704, 0.945], ["O", 0.4589, 0.2354, 0.6937], ["O", 0.9979, 0.2008, 0.0834], ["O", 0.3271, 0.4081, 0.9733], ["O", 0.7969, 0.1012, 0.7539], ["O", 0.7895, 0.9647, 0.0892], ["Si", 0.8341, 0.2302, 0.7583], ["O", 0.9606, 0.9901, 0.9074], ["O", 0.889, 0.4274, 0.5088], ["Si", 0.3298, 0.2988, 0.6972], ["O", 0.5614, 0.7175, 0.7887], ["Si", 0.7019, 0.2324, 0.1068], ["O", 0.5949, 0.309, 0.1501], ["O", 0.5623, 0.9492, 0.1012], ["O", 0.2713, 0.2723, 0.8176], ["O", 0.1318, 0.7896, 0.5276], ["O", 0.463, 0.4177, 0.2948], ["Si", 0.7878, 0.0158, 0.2214], ["Si", 0.3594, 0.4748, 0.3677], ["Si", 0.0969, 0.6643, 0.5663], ["Si", 0.3117, 0.941, 0.8347], ["O", 0.4536, 0.7325, 0.2298], ["Hf", 0.5738, 0.3793, 0.7281], ["O", 0.1257, 0.021, 0.0504], ["O", 0.1766, 0.946, 0.8507], ["O", 0.8016, 0.3155, 0.068], ["O", 0.6526, 0.5147, 0.2172], ["O", 0.4824, 0.9288, 0.3802], ["Si", 0.4277, 0.6987, 0.7956], ["O", 0.0646, 0.8181, 0.0048], ["Si", 0.1963, 0.1011, 0.3568], ["O", 0.064, 0.8056, 0.2964], ["O", 0.6934, 0.9507, 0.2897]]}, "run_times": ["r²SCAN and HSE06 on the channel's crystal in our DFT code (8 atoms): 40 s on 16 vCPUs (AMD EPYC).", "melt, quench and vibrations of the glass with PET-MAD, 6 runs (105 atoms): 878 to 936 s each on 4 vCPUs (Intel Xeon).", "r²SCAN relaxation of the glass in our DFT code, 6 runs (105 atoms): 92 to 231 s each on 16 vCPUs (AMD EPYC, Intel Xeon).", "levels of the glass in our DFT code, once with HSE06 and twice with dielectric-dependent PBE0, 6 runs (105 atoms): 227 to 608 s each on 16 vCPUs (AMD EPYC, Intel Xeon).", "melt and quench of the insulator on the channel with PET-MAD, 10 runs (239 atoms): 597 to 1,427 s each on 16 vCPUs (AMD EPYC, Intel Xeon).", "r²SCAN relaxation of the stack in our DFT code, 10 runs (239 atoms): 244 to 1,088 s each on 16 vCPUs (AMD EPYC, Intel Xeon)."]}